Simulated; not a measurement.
{"material": "amorphous SiO₂/largely crystalline HfO₂ with an oxide layer of Y, at 3.6×10¹⁴ cations/cm²", "family": "thinner and thicker dipole layers between amorphous silica and largely crystalline hafnia", "design": {"dopant": "Y", "codopant": null, "share": 50, "cations": 4}, "added_cations_1e14_per_cm2": {"Y": 3.63}, "method": "Learned potentials made this structure. NEP89 quenched the two films, and PET-MAD relaxed them, and then, with every mass set to 25 u, melted the middle of the stack at 5000 K, held it at 3200 K for 4.5 ps, cooled it to 1400 K in 9 ps and then to 100 K, and relaxed it. r²SCAN at 500 eV (PAW, Γ point, dipole correction) then relaxed it for up to 12 steps, towards 0.12 eV/Å. Atoms tagged 0 stayed where the potentials put them, and those tagged 2 moved as one body. The undoped stacks' and crystalline oxides' values were calculated beforehand in the DFT code, with the same PAW files. A threshold shift is the vacuum step of a blank, which is the same stack with a layer of HfO₂, less this stack's. The blank's layer has as many cations as this one. What HSE06 adds to the blank is taken from a blank with eight. No cell was tested for whether bonds still join the silica to the hafnia.", "check_against_measurements": "At this dose the method failed its check. With La, Al and Y, mean shifts from the blank were 0.165 V off, where predicting no shift gives 0.166, though the three came out in the measured order. From the stack with no layer, which wasn't the check's zero, they were 0.05 V off. The measured values were interpolated or scaled from other doses, and the other elements and quantities are unchecked at this one. Measured with Y alone, in other stacks: −0.14 V for 0.1 nm of its oxide, and −0.22 V for 0.7 nm (Zheng et al., IEEE Transactions on Electron Devices, 2022).", "limits": "There is no silicon channel, gate metal or fixed charge, and the layer was put at the interface by hand. The potentials have no explicit long-range electrostatics. PET-MAD's energies favour large dipoles more than r²SCAN's do, so it probably exaggerates differences between layers. The slab's free faces can set its gap. The melt's height is fixed by an assumed volume for each oxide, which the added thickness mostly repeats.", "note": "This is one small glass. Its step scatters from glass to glass by 0.6 to 1.2 V, depending on the layer, so only the mean of many is a prediction. A state's shares are as the DFT code divides it among the atoms, and another division would give other shares.", "zero_of_the_shifts": "The blank only adds HfO₂ to HfO₂, which should shift nothing, yet its vacuum step lies 0.21 ± 0.05 V from that of the stack with no layer, for an unknown cause. So the zero of these shifts is unsure by about that much, and those from the blank were mostly more negative than the measured ones. This layer's mean shift is negative from the blank and positive from the stack with no layer, so the calculation doesn't show which way it moves a threshold.", "threshold_shift_of_all_cells_V": {"mean": -0.165, "standard_error": 0.071, "cells": 128, "mean_from_the_stack_with_no_layer": 0.048}, "r2SCAN": {"vacuum_step_hafnia_less_silica_eV": 0.314, "slab_gap_eV": 4.452, "highest_filled_state_shares": {"Si": 0.0, "O": 0.95, "Hf": 0.04, "Y": 0.0}, "lowest_empty_state_shares": {"Si": 0.01, "O": 0.45, "Hf": 0.53, "Y": 0.02}, "threshold_shift_V": -0.813, "largest_force_left_eV_per_angstrom": 0.079, "dopants": {"Y": {"effective_coordination_number": 4.86, "oxygen_bond_angstrom": 2.233, "share_of_its_oxygens_on_Si": 0.62, "share_of_its_oxygens_on_Hf": 0.44}}, "Si_O_Si_bridges": 39, "oxygens_on_one_Si": 18, "O_O_bonds": 0}, "structure_from_the_learned_potentials": {"cell_angstrom": [10.5, 10.5, 29.0], "elements": "Si O O Si Si Si Si O O Si Si O Si O O O O O O Si O O Si O O O O Si O Si O Si O O O O O O Si O O O Si O Si O Si Si O Si O Si Si O O Si O O O O O O O Si O Si O O O O O O O O O O Hf O O O O O O Hf Hf O Hf Hf Hf Hf O Hf O O Hf Hf Hf O O O O O O Hf Hf O O O O O O O Hf O O Hf O O O O O Hf O Hf O O O O O O O Hf O Hf O Hf Hf O O O Hf O Hf Hf O O O O Y O Y Y O Y", "tags": "1110011111001010100011011001101010001010101110000111001010011011011101011112112112111111121112112111212211211121221112212111221212211211211122111111111111", "positions_angstrom": [[4.019, 8.887, 14.049], [4.986, 5.021, 10.383], [1.984, 8.73, 10.882], [3.596, 3.694, 6.719], [5.059, 10.08, 8.539], [6.119, 2.474, 14.26], [1.897, 1.953, 16.07], [8.391, 9.075, 10.568], [7.799, 1.188, 11.119], [0.993, 4.303, 13.116], [6.963, 6.134, 8.306], [6.933, 4.547, 8.597], [7.597, 7.695, 10.916], [4.485, 0.013, 5.328], [7.233, 8.76, 14.778], [4.47, 0.942, 7.842], [4.757, 2.516, 13.367], [0.477, 1.61, 7.986], [4.698, 9.013, 7.391], [1.615, 8.083, 7.177], [5.052, 7.531, 14.141], [10.495, 5.968, 9.395], [4.222, 6.594, 6.672], [9.679, 10.436, 12.383], [8.168, 3.698, 10.906], [10.227, 4.294, 7.328], [6.672, 10.283, 8.705], [3.563, 8.866, 11.05], [5.895, 2.602, 15.88], [5.058, 1.201, 6.325], [6.799, 1.019, 14.014], [3.952, 9.093, 5.927], [10.08, 0.172, 9.838], [4.401, 7.62, 5.391], [2.312, 8.982, 5.968], [0.42, 6.954, 7.105], [0.382, 4.831, 11.651], [8.428, 6.353, 7.603], [5.399, 3.996, 9.219], [5.656, 6.439, 7.414], [10.123, 3.556, 13.592], [4.059, 3.789, 8.266], [3.263, 2.81, 13.899], [2.46, 5.739, 10.55], [7.471, 2.496, 10.16], [4.502, 2.638, 5.875], [7.608, 0.792, 7.806], [0.862, 3.185, 7.803], [8.03, 2.126, 8.678], [3.925, 5.902, 11.233], [1.48, 5.52, 14.05], [1.083, 5.039, 10.179], [9.959, 5.845, 7.844], [2.048, 3.235, 6.702], [8.816, 6.763, 11.373], [10.395, 0.1, 8.239], [6.871, 7.121, 9.6], [1.39, 3.783, 9.229], [3.802, 5.15, 6.07], [4.336, 9.791, 9.94], [3.875, 9.451, 12.545], [8.996, 0.065, 7.377], [3.456, 3.866, 15.13], [6.673, 7.644, 13.781], [0.916, 9.347, 7.978], [8.923, 0.056, 10.966], [5.858, 2.622, 9.947], [4.309, 7.433, 10.953], [6.688, 1.162, 6.49], [2.403, 1.591, 14.558], [2.917, 7.122, 7.586], [2.249, 3.343, 12.745], [5.183, 0.008, 17.334], [2.317, 6.194, 16.377], [9.96, 6.074, 16.28], [6.911, 0.029, 23.672], [4.616, 3.644, 17.207], [6.463, 4.299, 18.044], [8.841, 5.805, 22.032], [3.918, 5.115, 18.614], [4.703, 9.974, 14.962], [10.105, 3.765, 21.29], [0.99, 3.252, 16.171], [3.636, 5.91, 14.771], [9.808, 0.071, 17.233], [8.861, 3.631, 16.69], [0.8, 7.316, 15.188], [5.994, 6.386, 18.718], [0.445, 2.136, 20.248], [5.438, 5.605, 22.541], [9.276, 7.276, 19.939], [5.683, 2.113, 20.726], [2.701, 8.029, 14.527], [3.751, 9.196, 22.5], [6.307, 10.014, 18.909], [0.006, 5.65, 20.631], [7.777, 7.383, 21.325], [6.82, 1.629, 18.99], [5.179, 5.348, 16.034], [7.735, 9.805, 17.481], [6.823, 4.606, 23.515], [1.791, 0.689, 19.464], [0.543, 7.306, 21.796], [5.671, 9.648, 22.481], [3.159, 0.148, 18.015], [6.712, 8.153, 19.669], [7.585, 2.472, 21.582], [6.353, 5.875, 20.709], [9.67, 1.704, 18.61], [9.306, 4.613, 19.02], [2.163, 2.268, 21.416], [3.444, 7.472, 20.075], [2.915, 0.34, 21.244], [6.236, 7.676, 22.652], [10.252, 8.654, 16.376], [9.475, 7.47, 17.876], [3.226, 2.043, 17.024], [6.556, 0.061, 20.864], [4.797, 3.892, 21.518], [7.342, 3.488, 13.871], [3.684, 6.337, 23.043], [3.09, 3.93, 20.274], [0.713, 6.377, 18.577], [0.216, 4.544, 17.449], [8.719, 9.062, 21.943], [10.063, 0.597, 21.387], [8.754, 0.755, 15.676], [9.075, 2.192, 23.621], [1.19, 0.634, 16.676], [2.011, 5.431, 21.009], [4.631, 1.083, 22.068], [8.121, 3.092, 18.419], [3.956, 5.531, 12.793], [8.353, 0.721, 22.502], [7.412, 6.229, 13.991], [10.352, 9.062, 20.808], [8.477, 3.848, 22.716], [10.036, 9.318, 18.836], [4.387, 2.656, 19.224], [4.236, 10.333, 19.722], [2.634, 7.464, 21.799], [1.629, 9.395, 21.548], [6.584, 10.351, 15.742], [2.925, 7.103, 18.175], [4.806, 7.559, 17.734], [2.404, 8.91, 17.64], [6.675, 8.025, 12.197], [7.634, 6.682, 17.525], [8.599, 4.924, 12.522], [1.361, 3.624, 19.059], [7.412, 5.11, 15.914], [8.95, 1.61, 13.768], [10.387, 7.643, 13.557], [0.061, 8.313, 11.635]]}, "structure_after_r2SCAN": {"cell_angstrom": [10.5, 10.5, 29.0], "elements": "Si O O Si Si Si Si O O Si Si O Si O O O O O O Si O O Si O O O O Si O Si O Si O O O O O O Si O O O Si O Si O Si Si O Si O Si Si O O Si O O O O O O O Si O Si O O O O O O O O O O Hf O O O O O O Hf Hf O Hf Hf Hf Hf O Hf O O Hf Hf Hf O O O O O O Hf Hf O O O O O O O Hf O O Hf O O O O O Hf O Hf O O O O O O O Hf O Hf O Hf Hf O O O Hf O Hf Hf O O O O Y O Y Y O Y", "tags": "1110011111001010100011011001101010001010101110000111001010011011011101011112112112111111121112112111212211211121221112212111221212211211211122111111111111", "positions_angstrom": [[4.118, 8.645, 14.072], [5.002, 4.987, 10.359], [2.017, 8.72, 10.925], [3.596, 3.694, 6.719], [5.059, 10.08, 8.539], [6.236, 2.132, 14.21], [2.022, 1.523, 16.012], [8.432, 8.995, 10.663], [7.787, 1.098, 11.084], [1.105, 4.078, 13.078], [6.963, 6.134, 8.306], [6.933, 4.547, 8.597], [7.669, 7.584, 10.957], [4.485, 0.013, 5.328], [7.362, 8.524, 14.799], [4.47, 0.942, 7.842], [4.87, 2.217, 13.321], [0.477, 1.61, 7.986], [4.698, 9.013, 7.391], [1.615, 8.083, 7.177], [5.158, 7.288, 14.187], [10.504, 5.949, 9.399], [4.222, 6.594, 6.672], [9.739, 10.398, 12.398], [8.145, 3.64, 10.91], [10.227, 4.294, 7.328], [6.672, 10.283, 8.705], [3.606, 8.81, 11.066], [5.98, 2.1, 15.841], [5.058, 1.201, 6.325], [6.993, 0.723, 13.953], [3.952, 9.093, 5.927], [10.058, 0.141, 9.83], [4.401, 7.62, 5.391], [2.312, 8.982, 5.968], [0.42, 6.954, 7.105], [0.463, 4.682, 11.65], [8.428, 6.353, 7.603], [5.418, 3.967, 9.205], [5.656, 6.439, 7.414], [10.218, 3.379, 13.565], [4.059, 3.789, 8.266], [3.364, 2.506, 13.848], [2.462, 5.743, 10.546], [7.463, 2.428, 10.172], [4.502, 2.638, 5.875], [7.608, 0.792, 7.806], [0.862, 3.185, 7.803], [8.03, 2.126, 8.678], [3.944, 5.852, 11.214], [1.62, 5.249, 14.044], [1.097, 5.025, 10.183], [9.959, 5.845, 7.844], [2.048, 3.235, 6.702], [8.895, 6.655, 11.404], [10.395, 0.1, 8.239], [6.922, 7.09, 9.619], [1.39, 3.783, 9.229], [3.802, 5.15, 6.07], [4.349, 9.763, 9.946], [3.964, 9.274, 12.589], [8.996, 0.065, 7.377], [3.566, 3.544, 15.087], [6.773, 7.412, 13.825], [0.916, 9.347, 7.978], [8.945, -0.0, 10.996], [5.855, 2.58, 9.922], [4.336, 7.376, 10.912], [6.688, 1.162, 6.49], [2.532, 1.25, 14.482], [2.917, 7.122, 7.586], [2.34, 3.086, 12.717], [5.309, -0.401, 17.351], [2.503, 5.881, 16.331], [10.138, 5.659, 16.279], [7.051, -0.461, 23.658], [4.731, 3.226, 17.168], [6.585, 3.854, 17.992], [8.98, 5.316, 22.018], [4.011, 4.647, 18.558], [4.82, 9.741, 14.967], [10.245, 3.275, 21.276], [1.095, 2.813, 16.118], [3.796, 5.609, 14.763], [9.931, -0.373, 17.247], [8.975, 3.2, 16.633], [0.955, 6.981, 15.197], [6.131, 5.938, 18.715], [0.576, 1.649, 20.246], [5.578, 5.116, 22.527], [9.42, 6.786, 19.928], [5.818, 1.639, 20.721], [2.808, 7.785, 14.543], [3.891, 8.707, 22.486], [6.437, 9.542, 18.904], [0.148, 5.159, 20.629], [7.917, 6.894, 21.312], [6.96, 1.174, 18.98], [5.343, 4.933, 15.978], [7.861, 9.404, 17.477], [6.963, 4.117, 23.501], [1.922, 0.23, 19.441], [0.683, 6.816, 21.782], [5.811, 9.158, 22.467], [3.299, -0.267, 17.999], [6.856, 7.675, 19.659], [7.724, 1.982, 21.568], [6.493, 5.378, 20.681], [9.805, 1.27, 18.589], [9.425, 4.134, 18.992], [2.302, 1.779, 21.402], [3.639, 6.964, 20.081], [3.055, -0.15, 21.23], [6.376, 7.186, 22.638], [10.36, 8.245, 16.391], [9.627, 7.015, 17.883], [3.34, 1.632, 16.973], [6.696, -0.429, 20.85], [4.936, 3.402, 21.504], [7.428, 3.224, 13.915], [3.824, 5.847, 23.03], [3.221, 3.44, 20.255], [0.871, 5.902, 18.569], [0.331, 4.08, 17.44], [8.859, 8.573, 21.929], [10.203, 0.107, 21.373], [8.843, 0.459, 15.781], [9.215, 1.703, 23.607], [1.312, 0.194, 16.592], [2.151, 4.942, 20.995], [4.771, 0.593, 22.054], [8.236, 2.634, 18.363], [4.007, 5.399, 12.746], [8.493, 0.231, 22.488], [7.511, 5.992, 14.02], [10.49, 8.577, 20.81], [8.617, 3.358, 22.703], [10.148, 8.864, 18.845], [4.516, 2.181, 19.196], [4.366, 9.866, 19.705], [2.774, 6.974, 21.785], [1.769, 8.906, 21.534], [6.697, 10.112, 15.766], [3.067, 6.671, 18.181], [4.95, 7.113, 17.723], [2.538, 8.484, 17.671], [6.73, 7.811, 12.245], [7.782, 6.244, 17.538], [8.697, 4.775, 12.534], [1.482, 3.154, 19.044], [7.553, 4.756, 15.89], [9.115, 1.446, 13.95], [10.541, 7.402, 13.573], [0.118, 8.254, 11.726]]}, "run_times": ["melt and quench of 2 cells with the learned potential PET-MAD, 64 runs (154 atoms): 2,004 to 4,438 s each on 4 vCPUs (AMD EPYC, Intel Xeon).", "r²SCAN relaxation, 128 runs (154 atoms): 98 to 738 s each on 16 vCPUs (AMD EPYC, Intel Xeon).", "HSE06 single point, 4 runs (154 atoms): 364 to 607 s each on 16 vCPUs (AMD EPYC)."]}